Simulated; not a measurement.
{"formula": "Ca2Ni4GaAs3", "space_group": "P-4m2", "property": "plasma frequency and Fermi velocity", "method": {"name": "r²SCAN", "program": "Our DFT code and BoltzTraP2 26.3.1", "known_error": "In our tests on 28 metals, its plasma frequencies missed the measured ones by 13% in the median and were mostly too high, most of all in the magnets Fe and FeSn, at 1.7 and 2.6 times the measured."}, "notes": ["BoltzTraP2 interpolated the bands from 780 irreducible k-points. The sums over the Fermi surface are at 300 K, without spin–orbit coupling. The plasma frequency is Drude's, unscreened. All electrons are taken to have one mean free path λ, which isn't calculated. Correlations that make electrons heavier are left out."], "structure": {"cell": {"a": 4.037, "c": 9.79}, "sites": [["Ca", "2g", 0, 0.5, 0.2461], ["Ni", "1a", 0, 0, 0], ["Ni", "1b", 0.5, 0.5, 0], ["Ni", "2g", 0, 0.5, 0.6296], ["Ga", "1c", 0.5, 0.5, 0.5], ["As", "1d", 0, 0, 0.5], ["As", "2g", 0, 0.5, 0.8692]], "relaxed_in": "r²SCAN", "starting_structure": "a calculated one from the Alexandria database"}, "values": {"plasma_frequency_eV": 4.49, "rms_fermi_velocity_1e5_m_per_s": 4.53, "resistivity_times_mean_free_path_1e-16_ohm_m2": 11.6, "lowest_plasma_frequency_eV": 4.06, "highest_plasma_frequency_eV": 4.69, "resistivity_times_mean_free_path_along_best_axis_1e-16_ohm_m2": 10.4, "resistivity_times_mean_free_path_along_worst_axis_1e-16_ohm_m2": 14.8}, "ground_state": {"method": "r²SCAN", "program": "our DFT code", "energy_above_hull_meV_per_atom": 26, "magnetic_order": "none"}, "repeats": [{"of": "a sum over the Fermi surface", "report": ["Fermi surface at 300 K, on the structure that our DFT code relaxed, by BoltzTraP2 on VASP's bands in r²SCAN without spin–orbit coupling.", "The plasma frequency is 4.66 eV in the ab plane and 3.88 along c, with a root mean square of 4.42. The root-mean-square velocity is 4.45 × 10⁵ m/s. On its own k-mesh and at 300 K, this sum has 0.60 states per eV and atom at the Fermi level.", "With one mean free path for all electrons, the resistivity times that path is 10.4 × 10⁻¹⁶ Ω m² in the ab plane and 16.0 along c, with a harmonic mean of 11.8.", "Each run chooses its own uniform k-mesh, which here has 3,468 points, so part of any difference from another run may be the mesh's."], "run_times": {"this_calculation": ["BoltzTraP2, band interpolation and Boltzmann transport, 3 runs (10 atoms, 7 bands): from 3 s (56 irreducible k-points) to 6 s (315 irreducible k-points) on 4 vCPUs (AMD EPYC), summing to 14 s."]}}], "notes_on_the_results": {"notes": ["The plasma frequency is 4.69 eV in the ab plane and 4.06 along c, with a root mean square of 4.49. On their own k-mesh, these sums have 0.60 states per eV and atom at the Fermi level.", "The resistivity times λ is 10.4 × 10⁻¹⁶ Ω m² in the ab plane and 14.8 along c, with a harmonic mean of 11.6."]}, "run_times": {"this_property": ["Our DFT code, r²SCAN single point with band energies (10 atoms, 294 k-points, bands at 56 k-points): 35 s on 4 vCPUs (AMD EPYC).", "Our DFT code, r²SCAN single point with band energies, 6 runs (10 atoms, 294 k-points): from 16 s (bands at 135 k-points) to 38 s (bands at 320 k-points) on 16 vCPUs (AMD EPYC), summing to 2.9 min.", "BoltzTraP2, band interpolation and Boltzmann transport, 4 runs (10 atoms, 7 bands): from 4 s (56 irreducible k-points) to 7 s (780 irreducible k-points) on 4 vCPUs (AMD EPYC), summing to 20 s.", "Together these used 50 vCPU-minutes."]}}